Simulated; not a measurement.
{"formula": "SrAg2SiSe2S2", "space_group": "C2", "property": "Seebeck coefficient against doping and temperature", "of": {"carriers": "electrons"}, "method": {"name": "Boltzmann equation at a constant relaxation time, on r²SCAN's bands with spin–orbit coupling", "program": "The DFT code and BoltzTraP2 26.3.1", "known_error": "In our tests on 18 doped crystals with gaps under 1 eV in r²SCAN, it missed 76 measured coefficients by 24 μV/K in the median, and nine in ten by under 100."}, "notes": ["BoltzTraP2 interpolated the bands from 273 k-points that symmetry leaves distinct, and misses further points near the edges by about 1 meV.", "Each mass is that of one parabolic band with as many electrons and the same conductivity or Seebeck coefficient. Those are of the electrons alone, and count the undoped crystal's own among them.", "The values without an axis are for grains of all orientations side by side. In so low a symmetry the axes are the conductivity's principal ones, which are found anew at each doping and temperature.", "While one sign of carrier conducts, the coefficient depends on how the relaxation time changes with energy, and not on its length. The second set of values has scattering in proportion to the density of states, which in doped crystals missed measurements by more, nearly always falling short, and sometimes had the wrong sign.", "Doping only moves the Fermi level in the static crystal's bands, which is crude at 10²¹ per cm³. Phonon drag and polarons are left out, and whether the crystal can be so doped or so heated isn't calculated.", "The remaining notes are on the crystal's structure and ground state.", "r²SCAN puts Cu's and Ag's filled d levels too high, so such a compound's gap is typically 0.6 to 1.1 eV too narrow, and can close."], "caution": "Some of these results are doubtful; see the notes after them.", "structure": {"cell": {"a": 10.352, "b": 6.9, "c": 7.039, "beta": 131.32}, "sites": [["Ag", "4c", 0.1958, 0, 0.6815], ["Sr", "2a", 0, 1.0045, 0], ["Si", "2b", 0, 0.4922, 0.5], ["Se", "4c", 0.1583, 0.6876, 0.849], ["S", "4c", 0.1621, 0.3183, 0.4833]], "relaxed_in": "r²SCAN", "starting_structure": "a calculated one from the Open Quantum Materials Database"}, "values": {"net_doping_per_cm3": [1e+18, 1e+19, 1e+20, 1e+21], "seebeck_coefficient_microvolt_per_K": {"300 K": [-325, -145, -40, null], "600 K": [-417, -226, -82, null], "900 K": [-466, -285, -128, null]}, "seebeck_coefficient_with_scattering_by_density_of_states_microvolt_per_K": {"300 K": [-273, -104, -16, null], "600 K": [-361, -173, -32, null], "900 K": [-406, -220, -54, null]}, "seebeck_coefficient_by_axis_microvolt_per_K": {"best conducting": {"300 K": [-325, -146, -41, null], "600 K": [-418, -227, -82, null], "900 K": [-467, -285, -125, null]}, "second": {"300 K": [-324, -145, -39, null], "600 K": [-416, -225, -81, null], "900 K": [-462, -283, -127, null]}, "third": {"300 K": [-323, -144, -39, null], "600 K": [-415, -224, -84, null], "900 K": [-468, -286, -135, null]}}, "conductivity_over_relaxation_time_1e18_per_ohm_m_s": {"300 K": [0.11, 1.0, 8.8, null], "600 K": [0.1, 0.99, 8.4, null], "900 K": [0.093, 0.9, 7.6, null]}, "conductivity_over_relaxation_time_by_axis_1e18_per_ohm_m_s": {"best conducting": {"300 K": [0.15, 1.5, 13, null], "600 K": [0.14, 1.4, 12, null], "900 K": [0.14, 1.3, 11, null]}, "second": {"300 K": [0.1, 1.0, 8.3, null], "600 K": [0.097, 0.95, 8.0, null], "900 K": [0.089, 0.86, 7.2, null]}, "third": {"300 K": [0.065, 0.63, 5.0, null], "600 K": [0.06, 0.59, 4.9, null], "900 K": [0.055, 0.53, 4.5, null]}}, "undoped_seebeck_coefficient_microvolt_per_K": {"600 K": -164, "900 K": -105}, "undoped_seebeck_coefficient_with_scattering_by_density_of_states_microvolt_per_K": {"600 K": -402, "900 K": -267}, "undoped_seebeck_coefficient_by_axis_microvolt_per_K": {"best conducting": {"600 K": -210, "900 K": -140}, "second": {"600 K": -78, "900 K": -39}, "third": {"600 K": -210, "900 K": -142}}, "undoped_conductivity_over_relaxation_time_1e18_per_ohm_m_s": {"600 K": 0.0006, "900 K": 0.017}, "undoped_conductivity_over_relaxation_time_by_axis_1e18_per_ohm_m_s": {"best conducting": {"600 K": 0.00083, "900 K": 0.024}, "second": {"600 K": 0.00062, "900 K": 0.018}, "third": {"600 K": 0.00034, "900 K": 0.0099}}, "undoped_carriers_of_each_sign_per_cm3": {"600 K": 3600000000000000.0, "900 K": 1.1e+17}, "fermi_level_above_the_conduction_band_bottom_eV": {"300 K": [-0.03, 0.05, 0.26, null], "600 K": [-0.12, 0.01, 0.24, null], "900 K": [-0.23, -0.05, 0.21, null]}, "conductivity_mass_in_electron_masses": {"300 K": [0.26, 0.27, 0.32, null], "600 K": [0.28, 0.29, 0.33, null], "900 K": [0.31, 0.31, 0.37, null]}, "seebeck_mass_in_electron_masses": {"300 K": [0.27, 0.27, 0.29, null], "600 K": [0.28, 0.28, 0.31, null], "900 K": [0.3, 0.3, 0.35, null]}, "highest_power_factor_over_relaxation_time_1e10_W_per_m_K2_s": {"300 K": 2.2, "600 K": 8.9, "900 K": 17}, "doping_at_that_power_factor_per_cm3": {"300 K": 1e+19, "600 K": 5e+20, "900 K": 7e+20}, "seebeck_coefficient_at_that_power_factor_microvolt_per_K": {"300 K": -130, "600 K": -59, "900 K": -79}, "with_a_coefficient_of_at_least_100_microvolt_per_K": {"highest_power_factor_over_relaxation_time_1e10_W_per_m_K2_s": {"600 K": 6.1, "900 K": 14}, "doping_at_that_power_factor_per_cm3": {"600 K": 4e+19, "900 K": 2e+20}, "seebeck_coefficient_at_that_power_factor_microvolt_per_K": {"600 K": -131, "900 K": -101}}, "gap_of_these_bands_eV": 0.86}, "ground_state": {"method": "r²SCAN", "program": "dft", "energy_above_hull_meV_per_atom": 22, "magnetic_order": "none"}, "notes_on_the_results": {"notes": ["The undoped crystal's own electrons and holes change the coefficient by 10 μV/K or more up to 10¹⁸ per cm³ at 900 K, and the second set's often at heavier doping and lower temperature too. Those values hang on the gap, and on giving electrons and holes the same relaxation time. r²SCAN usually makes a gap too narrow. HSE06 gives these bands a gap of 1.35 eV.", "The bands have a gap of 0.86 eV, against a gap of 0.86 eV without spin–orbit coupling.", "Within 0.3 eV of their bottom, the conduction bands have minima at Γ (one valley).", "The undoped values hang on the gap, and the coefficient above all on the assumption that electrons and holes have the same relaxation time. At 600 K they hold only for a perfect crystal, since a real one's defects can outnumber so few carriers. At 300 K the gap is too wide for the sums to give them.", "A null Seebeck coefficient at one doping is where the Fermi level would lie over 0.5 eV beyond the gap, which wasn't calculated.", "The highest power factor is sought among the dopings of 10¹⁷ to 10²¹ per cm³ that give the coefficient the carriers' own sign, and leave the Fermi level within 0.5 eV of the gap. At 600 and 900 K it is still rising at one of those limits. At 600 and 900 K its coefficient is under 100 μV/K in size, so the carriers' own conduction of heat would leave a poor thermoelectric."]}, "run_times": {"this_property": ["r²SCAN+SOC single point with band energies, 4 runs (8 atoms, 100 k-points): from 12 s (bands at 41 k-points) to 47 s (bands at 112 k-points) on 16 vCPUs, summing to 2.1 min.", "BoltzTraP2, band interpolation and Boltzmann transport (8 atoms, 4 bands, 273 irreducible k-points): 17 s on 4 vCPUs (AMD EPYC).", "BoltzTraP2, band interpolation and search for valleys (8 atoms, 4 bands, 273 irreducible k-points): 16 s on 4 vCPUs (AMD EPYC).", "Together these used 35 vCPU-minutes."]}}